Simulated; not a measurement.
{"formula": "LaTe", "space_group": "Fm-3m", "property": "relaxed structure and ground state", "method": {"name": "MS2", "program": "VASP 6.6.1", "in_general": "The crystal is relaxed with density functional theory in VASP, a plane-wave PAW code, using MS2, a meta-GGA functional, with spin. DFT starts from a learned potential's guess (PET-MAD or PET-OMat) where that lies near the starting structure, and from the starting structure too where the guess goes far. A few collinear magnetic orders are tried wherever a moment survives, and the relaxation keeps the starting symmetry unless such an order lowers it. All this is at 0 K, for perfectly ordered crystals, without zero-point energy, spin–orbit coupling, a Hubbard U or long-range dispersion forces. VASP gives the energies, forces and stresses, and our own optimiser moves the atoms and the cell, with the stress corrected for the finite cutoff. In our tests, runs on one structure settled in states up to 0.17 eV per atom apart, and volumes were up to 8% too small."}, "structure": {"cell": {"a": 6.425}, "sites": [["La", "4a", 0, 0, 0], ["Te", "4b", 0.5, 0.5, 0.5]], "relaxed_in": "MS2", "starting_structure": "a measured one from the Crystallography Open Database", "before_relaxation": {"space_group": "Fm-3m", "cell": {"a": 6.436}, "sites": [["La", "4a", 0, 0, 0], ["Te", "4b", 0.5, 0.5, 0.5]]}}, "values": {"volume_Å3_per_atom": 33.15, "density_g_per_cm3": 6.67, "formation_energy_eV_per_atom": -1.675, "band_gap_eV": 0.0, "magnetic_order": "none"}, "measured": ["Measured at an unlisted temperature: a = 6.436 Å (Ramsey et al., Inorganic Chemistry 4, 1154, 1965; COD 4344351). The relaxed volume is 0.5% smaller."], "notes_on_the_results": {"notes": ["Relaxed LaTe: space group Fm-3m, 2 atoms in the primitive cell, 33.15 Å³ per atom, 6.67 g/cm³", "Neighbours: La has 6 Te at 3.21 Å [LaTe₆ octahedron]. Te has 6 La at 3.21 Å.", "Formation energy: −1.675 eV per atom, from double hcp La (space group P6_3/mmc) and trigonal Te (space group P3_121).", "Magnetism: no moments. No lower state came from starting with parallel spins.", "Band gap (MS2): none, so it is a metal. The density of states at the Fermi level, averaged over about 0.1 eV, is 0.68 per eV per atom."]}, "run_times": {"this_calculation": ["VASP, MS2 single point, 3 runs (2 atoms, light settings): from 16 s (9×9×9 k-mesh) to 60 s (9×9×9 k-mesh, spin-polarised) on 4 vCPUs, summing to 1.8 min.", "The learned potential PET-OMat, finite-difference Hessian to precondition DFT's relaxation, 2 runs (2 atoms): 9 to 12 s each on 4 vCPUs (AMD EPYC).", "VASP, MS2 relaxation, 2 runs (2 atoms, 3 steps): 62 s (9×9×9 k-mesh) and 2.5 min (12×12×12 k-mesh) on 4 vCPUs.", "VASP, MS2 single point with band energies (2 atoms, 9×9×9 k-mesh, bands at 72 k-points): 1.8 min on 4 vCPUs (Intel Xeon).", "Together these used 30 vCPU-minutes."]}}